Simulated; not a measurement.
{"title": "HCl breaking the Si–O back bond of (*O)₃SiF, on amorphous SiO₂ with 4.1 OH per nm², at site 1", "sort": "cleavage of a back bond", "process": "chemical etching, by neutral molecules or atoms in a vacuum, with no ions, light or solvent", "equation": "(*O)₃SiF + HCl(g) → (*O)₂SiClF + *OH", "notation": "A star marks an atom that is bound to the rest of the solid, a dot a dangling bond, and (g) one molecule or atom in the gas.", "surface": "amorphous SiO₂ with 4.1 OH per nm². On the reacting Si atom, F took the place of OH. The values are those of this slab's site 1 alone, and a glass's other sites can differ widely, even with the same formula.", "molecules": ["HCl, hydrogen chloride"], "series": [{"series": "A molecule breaks one of a surface atom's bonds (the proton's relay: none; the surface: amorphous SiO₂ with 4.1 OH per nm²; the site: 1; the bond: to *O (a back bond); the atom's end groups: F; the atom's bonds to the solid: 3)", "what_changes": "the etchant", "here": "HCl"}, {"series": "A molecule breaks one of a surface atom's bonds (the etchant: HCl; the surface: amorphous SiO₂ with 4.1 OH per nm²; the site: 1; the bond: to *O (a back bond); the atom's end groups: F; the atom's bonds to the solid: 3)", "what_changes": "the proton's relay", "here": "none"}, {"series": "A molecule breaks one of a surface atom's bonds (the etchant: HCl; the proton's relay: none; the surface: amorphous SiO₂ with 4.1 OH per nm²; the site: 1; the bond: to *O (a back bond); the atom's bonds to the solid: 3)", "what_changes": "the atom's end groups", "here": "F"}, {"series": "A molecule breaks one of a surface atom's bonds (the etchant: HCl; the proton's relay: none; the atom's end groups: F; the atom's bonds to the solid: 3; the kind of bond: one to the solid)", "what_changes": "the surface and its site, and where an atom has unlike bonds the one that breaks", "here": "amorphous SiO₂ with 4.1 OH per nm²; site 1; (*O)₃SiF; bond to *O (a back bond)"}, {"series": "A molecule breaks one of a surface atom's bonds (the etchant: HCl; the proton's relay: none; the surface: amorphous SiO₂ with 4.1 OH per nm²; the site: 1; the atom's end groups at first: F; the kind of bond: one to the solid; the earlier steps' gas: HF)", "what_changes": "the number of earlier steps on that atom", "here": "0, (*O)₃SiF, bond to *O (a back bond)"}], "method": {"slab": "The slab was cut from a glass that the learned potential PET-MAD-S 1.6 quenched from the melt, and that r²SCAN+rVV10 relaxed to zero stress. Its lower part is held, and the cut bonds there are capped with H or OH. That potential chose which silanols to condense, and annealed the top, and r²SCAN+rVV10 then chose among several forms. For this record DFT relaxed all but the 34 held atoms of the slab's 100 (Si₂₉H₁₁O₅₉F), in a periodic cell of 12.05 by 12.04 Å at 91° (1.45 nm²) that is 25 Å high.", "dft": "Plane-wave PAW DFT, with a cutoff of 570 eV (around which the plane waves fade out), the Γ point alone, Gaussian smearing of 0.01 eV and a dipole correction. Each gas is one molecule in a box, at the same cutoff. Structures were converged on r²SCAN+rVV10's own forces, to 0.03 eV/Å unless a doubt says otherwise, by our optimiser, in which a learned potential only chooses the next point. Each energy is then a single point with a search for lower electronic states, magnetic ones included. The values in HSE06-D3(BJ), rev-vdW-DF2, RPBE and ωB97M-V are such single points on r²SCAN+rVV10's structures, and not those methods' own minima or saddles. RPBE has no dispersion term, so can put a state that dispersion binds, as it does a large adsorbed molecule, far too high.", "search": "Paths were searched with the potential PET-MAD (PET-MAD-S 1.6, learned from r²SCAN without spin), with D3(BJ) added. From 3 choices of reacting atoms it relaxed 179 poses with the bonds half made, tried to climb from 26 of them to saddles, and drove the bonds from 16 other starts, and found 35 paths, repeats included. 3 of the lowest paths were then tried in DFT. The record gives one that runs downhill from the gas if there is one, and otherwise the lowest, preferring those without side reactions. Each saddle has a negative curvature in DFT, and was followed down on both sides. A lower path, or another reaction altogether, may exist. Any barrier between the gas and the path's start wasn't searched for in DFT. Beside those counts, a second search from 34 new starts, with another learned potential, offered DFT no further path.", "clusters": "A value “on a cluster” is the slab's in ωB97M-V, plus the named method's less ωB97M-V's on H6ClFO3Si2, which is cut from each structure around the reacting atoms, with H on its 5 cut bonds. A gas is its own cluster. Those runs are the DFT code's, all-electron and scalar-relativistic, with the functionals in x2c-TZVPPall with added diffuse functions, and with no counterpoise correction. CCSD(T) is on restricted Hartree–Fock orbitals, with a frozen core and frozen natural orbitals, in x2c-TZVPPall, and MP2 adds the step to x2c-QZVPPall with diffuse functions, without extrapolating. Whatever the cluster leaves out, such as most of a molecule's binding by dispersion, stays the hybrid's. As a test of the cut, the change from r²SCAN+rVV10 to ωB97M-V in the barrier differs by 0.06 eV between cluster and slab, or 4% of that value. The lowest product has a cluster of its own, around its reacting atoms and any other changed bonds, which is cut from the surface before the step too. No test of that cut is given.", "zero_point_terms": "They are harmonic, from the vibrations of 8 atoms at and around the reacting bonds, with all the others held.", "warnings": "The optimiser's points go through the program's interface for dynamics, which can warn of a trajectory's energy whenever the search jumps to an unrelated structure. A real change of electronic state at a given structure shows against its single point, and is then listed as a doubt."}, "known_errors": ["Where 17 saddles from the same search were set against experiments, mostly for small molecules on silicon and metals, r²SCAN+rVV10's energy from the gas was off by 0.38 eV on average (70% of their mean size), and too low in 16. Against seven measured activation energies of eliminations from silanes, halodisilanes and germanes in the gas, r²SCAN+rVV10 with zero-point terms was off by 0.18 eV on average (8%), and missed our mark on the changes between like reactions (0.28 eV off, or about 100% of their mean size). On those molecules ωB97M-V (7%) and CCSD(T) (5%) met our marks. The highest step of one atom's removal didn't predict the measured activation energies of eight whole etches of Si and SiO₂, and missed our mark. Three of those, all by halogens or their atoms, had a stage for which no path to a stable product was found, and the other five were off by 0.8 eV on average (about 80%).", "In a random 44 steps with a whole barrier, a harder search from another seed moved that by a mean 0.04 eV (3%), and lowered no highest saddle by over 0.05 eV, but in two it found only a barrier 0.3 or 0.5 eV (5 or 48%) higher. Of eight with a partial or stray path, it lowered one by 1.05 eV (75% of those barriers' mean). Of 11 with no barrier, it gave a saddle in one. ", "Energies are electronic ones, extrapolated to no smearing, with no zero-point, thermal or entropy terms and no spin–orbit coupling. They hold for this slab and coverage, and the slab's size wasn't varied for this case."], "doubts": ["This is one patch of 1.5 nm² of one glass, whose sites differ from each other and from other patches'. It has strained small rings, and hollows about 5 Å deep.", "Some of these results are doubtful; see the notes after them."], "reacting_bonds": {"mechanism_searched": "The reacting Si atom gains Cl, and the O atom from which it parts gains H.", "site_and_mechanism": "directly", "bonds_to_form": ["Si74–Cl101", "O63–H102"], "bonds_to_break": ["Cl101–H102", "Si74–O63"]}, "outcome": "One saddle was found on the path.", "values": [{"quantity": "barrier", "definition": "The energy of the saddle less that of the adsorbed complex. The path itself starts 0.06 eV above the latter, and no barrier between those two was calculated.", "eV": {"r²SCAN+rVV10": 1.32, "CCSD(T) on a cluster": 1.47, "HSE06-D3(BJ)": 1.33, "rev-vdW-DF2": 1.27, "RPBE": 1.41, "ωB97M-V": 1.34}, "agreement": "The slab's 4 methods with dispersion span 0.07 eV, or 5% of r²SCAN+rVV10's value.", "zero_point_term_to_add_eV": {"r²SCAN+rVV10": 0.01}}, {"quantity": "saddle's energy from the gas", "definition": "The energy of the saddle less that of the reactants apart. It's negative where the saddle lies below the gas's level.", "eV": {"r²SCAN+rVV10": 0.98, "CCSD(T) on a cluster": 1.21, "HSE06-D3(BJ)": 1.0, "rev-vdW-DF2": 0.98, "RPBE": 1.41, "ωB97M-V": 1.08}, "agreement": "The slab's 4 methods with dispersion agree on the sign, and span 0.10 eV, or 10% of r²SCAN+rVV10's value. RPBE, without dispersion, has the same sign as r²SCAN+rVV10.", "zero_point_term_to_add_eV": {"r²SCAN+rVV10": 0.07}}, {"quantity": "reverse barrier", "definition": "The energy of the saddle less that of the path's end.", "eV": {"r²SCAN+rVV10": 1.68, "CCSD(T) on a cluster": 1.82, "HSE06-D3(BJ)": 1.74, "rev-vdW-DF2": 1.66, "RPBE": 2.04, "ωB97M-V": 1.75}, "agreement": "The slab's 4 methods with dispersion span 0.09 eV, or 5% of r²SCAN+rVV10's value.", "zero_point_term_to_add_eV": {"r²SCAN+rVV10": -0.05}}, {"quantity": "adsorption energy", "definition": "The energy of the adsorbed complex less that of the reactants apart. It's negative where the gas binds, before it reacts. Only places near the reacting sites were searched.", "eV": {"CCSD(T) on a cluster": -0.26, "HSE06-D3(BJ)": -0.33, "rev-vdW-DF2": -0.29, "RPBE": 0.0, "ωB97M-V": -0.27}, "zero_point_term_to_add_eV": {"r²SCAN+rVV10": 0.06}}, {"quantity": "reaction energy", "definition": "The energy of the path's end less that of the reactants apart. It's negative where the step releases energy. The product is the minimum in which this path ends, and may not be the lowest.", "eV": {"r²SCAN+rVV10": -0.7, "CCSD(T) on a cluster": -0.62, "HSE06-D3(BJ)": -0.73, "rev-vdW-DF2": -0.68, "RPBE": -0.63, "ωB97M-V": -0.67}, "agreement": "The slab's 4 methods with dispersion agree on the sign, and span 0.06 eV, or 9% of r²SCAN+rVV10's value. RPBE, without dispersion, has the same sign as r²SCAN+rVV10.", "zero_point_term_to_add_eV": {"r²SCAN+rVV10": 0.12}}, {"quantity": "reaction energy to the lowest product found", "definition": "The same equation's energy, to the lowest product found, which another step's search on this surface had reached in another program, and DFT relaxed again here. No path to that product was calculated. This case's series take this value. Its route or site: directly. In it O63 is bonded to H102 and Si48; Si74 is bonded to F100, O78, O77 and Cl101; Cl101 is bonded to Si74; H102 is bonded to O63.", "eV": {"r²SCAN+rVV10": -0.83, "CCSD(T) on a cluster": -0.73, "HSE06-D3(BJ)": -0.86, "rev-vdW-DF2": -0.82, "RPBE": -0.84, "ωB97M-V": -0.8}, "agreement": "The slab's 4 methods with dispersion agree on the sign, and span 0.06 eV, or 7% of r²SCAN+rVV10's value. RPBE, without dispersion, has the same sign as r²SCAN+rVV10."}], "rate_constants": {"about": "log₁₀ of rates in s⁻¹ over one saddle at one site, by harmonic transition-state theory. Each takes its method's energies, and r²SCAN+rVV10's quantum vibrations of the atoms that the zero-point terms cover, with those under 50 cm⁻¹ raised to that. The spread is that of the methods with dispersion. It isn't the whole error, since tunnelling, other paths, anharmonic motion and the other atoms' entropy are left out. None is given where a barrier is too low for the theory, or from a molecule that the method binds by under 3kT. They haven't been checked against measurements, and aren't rates of growth or etching.", "tables": [{"of": "From the gas over the saddle. It's for a free site and an ideal gas at 1 Torr, and holds while adsorbed molecules mostly desorb again. None is given where they would mostly fill the site.", "rates": [{"celsius": 25, "log10_per_second": {"r²SCAN+rVV10": -15.3, "CCSD(T) on a cluster": -19.2, "HSE06-D3(BJ)": -15.7, "rev-vdW-DF2": -15.3, "RPBE": -22.6, "ωB97M-V": -17.0}, "spread_in_decades": 3.9}, {"celsius": 250, "log10_per_second": {"r²SCAN+rVV10": -7.8, "CCSD(T) on a cluster": -10.0, "HSE06-D3(BJ)": -8.1, "rev-vdW-DF2": -7.8, "RPBE": -11.9, "ωB97M-V": -8.8}, "spread_in_decades": 2.2}, {"celsius": 600, "log10_per_second": {"r²SCAN+rVV10": -3.7, "CCSD(T) on a cluster": -5.1, "HSE06-D3(BJ)": -3.9, "rev-vdW-DF2": -3.7, "RPBE": -6.2, "ωB97M-V": -4.3}, "spread_in_decades": 1.4}]}, {"of": "From the adsorbed complex over the saddle. The molecule can desorb instead, so this doesn't rank gases by how readily they react.", "rates": [{"celsius": 25, "log10_per_second": {"r²SCAN+rVV10": -10.5, "CCSD(T) on a cluster": -12.9, "HSE06-D3(BJ)": -10.6, "rev-vdW-DF2": -9.6, "RPBE": null, "ωB97M-V": -10.9}, "spread_in_decades": 3.3}, {"celsius": 250, "log10_per_second": {"r²SCAN+rVV10": -0.8, "CCSD(T) on a cluster": -2.2, "HSE06-D3(BJ)": -0.9, "rev-vdW-DF2": -0.3, "RPBE": null, "ωB97M-V": -1.0}, "spread_in_decades": 1.9}, {"celsius": 600, "log10_per_second": {"r²SCAN+rVV10": 4.3, "CCSD(T) on a cluster": null, "HSE06-D3(BJ)": 4.3, "rev-vdW-DF2": 4.6, "RPBE": null, "ωB97M-V": null}}]}, {"of": "Backwards from the path's end over the saddle.", "rates": [{"celsius": 25, "log10_per_second": {"r²SCAN+rVV10": -15.5, "CCSD(T) on a cluster": -17.9, "HSE06-D3(BJ)": -16.5, "rev-vdW-DF2": -15.2, "RPBE": -21.6, "ωB97M-V": -16.7}, "spread_in_decades": 2.7}, {"celsius": 250, "log10_per_second": {"r²SCAN+rVV10": -3.8, "CCSD(T) on a cluster": -5.2, "HSE06-D3(BJ)": -4.3, "rev-vdW-DF2": -3.6, "RPBE": -7.2, "ωB97M-V": -4.5}, "spread_in_decades": 1.6}, {"celsius": 600, "log10_per_second": {"r²SCAN+rVV10": 2.5, "CCSD(T) on a cluster": 1.6, "HSE06-D3(BJ)": 2.1, "rev-vdW-DF2": 2.6, "RPBE": 0.4, "ωB97M-V": 2.0}, "spread_in_decades": 1.0}]}]}, "notes": ["Where two minima follow each other on the path, the saddle between them wasn't located. They can differ in conformation or in bonding.", "Si74–O63 parted between intermediate 1 and the path's end, along a rough scan that rose by 0.02 eV at most and stayed below the highest saddle."], "states": {"about": "All of these are r²SCAN+rVV10's, unless a key names another method. An atom's number is its place in the cell, and a bonded neighbour is any atom within about 1.3 times the sum of the covalent radii, which at a saddle can be a mere contact. Energies count from the surface before the step, with any arriving gas far away. An imaginary wavenumber is from DFT's curvature along a direction that the optimiser's model gave, so its size is a lower limit. Stiff vibrations are the harmonic ones above 1300 cm⁻¹, of the atoms around the reacting bonds alone. A slab's gap and edges are those of the whole thin slab at its k-points, surface states and underside included, so they aren't the material's own. Where a molecule has no bound empty level, its LUMO is a state of its box. The dipole is the whole cell's, and is positive where its positive end is on top.", "in_order": [{"state": "the surface before the step", "is": "a minimum", "lengths_Å": {"Si74–O63": 1.63}, "bonded_neighbours_Å": {"O63": "Si74 1.63, Si48 1.63", "Si74": "F100 1.58, O77 1.60, O78 1.61, O63 1.63"}, "bader_charges_e": {"O63": -1.67, "Si74": 3.36}, "gap_eV": {"r²SCAN+rVV10": 6.24, "HSE06-D3(BJ)": 7.38}, "band_edges_from_the_vacuum_eV": {"r²SCAN+rVV10": {"highest_filled": -8.32, "lowest_empty": -2.09}, "HSE06-D3(BJ)": {"highest_filled": -9.26, "lowest_empty": -1.89}}, "dipole_e_Å": -0.64, "angles_deg": {"Si74–O63–Si48": 125}}, {"state": "the arriving gas", "is": "a molecule of HCl", "lengths_Å": {"Cl101–H102": 1.28}, "stiff_vibrations_per_cm": [2973], "bonded_neighbours_Å": {"Cl101": "H102 1.28", "H102": "Cl101 1.28"}, "bader_charges_e": {"Cl101": -0.29, "H102": 0.29}, "homo_lumo_gap_eV": {"r²SCAN+rVV10": 7.77, "HSE06-D3(BJ)": 8.29}}, {"state": "the adsorbed complex", "is": "a minimum off the path, the lowest that was found with the gas whole, which may lie at another site", "lengths_Å": {"Cl101–H102": 1.32, "H102–O96": 1.71, "Cl101–H99": 2.33}, "stiff_vibrations_per_cm": [2370], "bonded_neighbours_Å": {"O96": "H97 0.96, Si72 1.63", "H99": "O98 0.96", "Cl101": "H102 1.32", "H102": "Cl101 1.32"}, "bader_charges_e": {"O96": -1.44, "H99": 0.63, "Cl101": -0.42, "H102": 0.41, "sum over the atoms from the gas": -0.01}, "gap_eV": {"r²SCAN+rVV10": 6.32, "HSE06-D3(BJ)": 7.41}, "dipole_e_Å": -0.66}, {"state": "the path's start", "is": "a minimum", "energy_eV": -0.29, "lengths_Å": {"Si74–Cl101": 4.04, "O63–H102": 1.98, "Cl101–H102": 1.29, "Si74–O63": 1.64}}, {"state": "the saddle", "is": "a saddle", "energy_eV": 0.98, "lengths_Å": {"Si74–Cl101": 2.5, "O63–H102": 1.05, "Cl101–H102": 1.8, "Si74–O63": 1.8}, "angles_deg": {"H102–Cl101–Si74": 58, "O63–Si74–Cl101": 73, "Cl101–H102–O63": 132, "Si74–O63–H102": 97}, "imaginary_wavenumber_per_cm": 144, "stiff_vibrations_per_cm": [2427], "bonded_neighbours_Å": {"O63": "H102 1.05, Si48 1.70, Si74 1.80", "Si74": "F100 1.58, O77 1.60, O78 1.65, O63 1.80, Cl101 2.50", "Cl101": "Si74 2.50", "H102": "O63 1.05"}, "bader_charges_e": {"O63": -1.57, "Si74": 3.32, "Cl101": -0.69, "H102": 0.64, "sum over the atoms from the gas": -0.05}, "gap_eV": {"r²SCAN+rVV10": 5.59, "HSE06-D3(BJ)": 6.49}, "dipole_e_Å": -0.93}, {"state": "intermediate 1", "is": "a minimum", "energy_eV": 0.92, "lengths_Å": {"Si74–Cl101": 2.24, "O63–H102": 0.98, "Cl101–H102": 2.16, "Si74–O63": 1.91}}, {"state": "the path's end", "is": "a minimum", "energy_eV": -0.7, "lengths_Å": {"Si74–Cl101": 2.02, "O63–H102": 0.97, "Cl101–H102": 4.43, "Si74–O63": 4.33}, "stiff_vibrations_per_cm": [3701], "bonded_neighbours_Å": {"O63": "H102 0.97, Si48 1.61", "Si74": "F100 1.57, O78 1.60, O77 1.61, Cl101 2.02", "Cl101": "Si74 2.02", "H102": "O63 0.97"}, "bader_charges_e": {"O63": -1.46, "Si74": 3.31, "Cl101": -0.77, "H102": 0.62, "sum over the atoms from the gas": -0.15}, "gap_eV": {"r²SCAN+rVV10": 6.39, "HSE06-D3(BJ)": 7.54}, "dipole_e_Å": -0.66}]}, "structures": {"about": "Positions in Å of the reacting groups and the atoms that hold them, with the vacuum along +z. The minima and saddles are r²SCAN+rVV10's. The slab is periodic in its plane, so two bonded atoms may be printed a cell apart.", "the path's start": "Si48 7.62 2.43 11.99; O63 7.15 2.78 13.53; Si74 7.42 1.81 14.82; O77 6.26 0.71 14.90; O78 8.82 1.03 14.89; F100 7.27 2.73 16.10; Cl101 4.83 4.87 14.37; H102 5.75 4.13 13.85", "the saddle": "Si48 7.66 2.44 11.90; O63 7.17 2.74 13.50; Si74 7.38 1.81 15.02; O77 6.23 0.69 15.10; O78 8.65 0.85 14.56; F100 8.04 2.43 16.32; Cl101 5.63 3.54 15.46; H102 6.43 3.40 13.85", "the path's end": "Si48 7.53 2.58 11.96; O63 6.78 3.32 13.18; Si74 8.06 0.49 16.21; O77 6.97 0.28 15.04; O78 9.55 0.35 15.65; F100 7.86 -0.57 17.34; Cl101 7.76 2.31 17.05; H102 6.91 4.28 13.18"}, "notes_on_the_results": {"doubts": ["The search met a form of the surface 0.24 eV below the one that it began from, and energies count from the lower. A state that doesn't share that form may be too high by about as much."]}, "run_times": ["r²SCAN+rVV10 relaxation, with the learned potential PET-MAD choosing the steps, 9 runs (100 to 102 atoms): 39 to 80 s each on 16 vCPUs (AMD EPYC, Intel Xeon).", "r²SCAN+rVV10 single point, with a search for lower electronic states, 13 runs (100 to 102 atoms): 36 to 87 s each on 16 vCPUs (AMD EPYC, Intel Xeon).", "search for the lowest product with the learned potential PET-MAD and D3(BJ) (102 atoms): 654 s on 16 vCPUs (AMD EPYC).", "search for the step's paths with the learned potential PET-MAD and D3(BJ) (102 atoms): 3,246 s on 16 vCPUs (AMD EPYC).", "starts for a second search with the learned potential PET-MAD and D3(BJ) (102 atoms): 421 s on 8 vCPUs (AMD EPYC).", "searches for saddles and their ends with a learned potential, and not DFT (102 atoms): 76 s on one shared H100.", "r²SCAN+rVV10 relaxation of a molecule in the DFT code, with the learned potential PET-MAD choosing the steps (2 atoms): 14 s on 8 vCPUs (AMD EPYC).", "r²SCAN+rVV10 single point of a molecule in the DFT code, with a search for lower electronic states (2 atoms): 14 s on 8 vCPUs (AMD EPYC).", "r²SCAN+rVV10 search for saddles and their ends in the DFT code, with the learned potential PET-MAD choosing the steps (102 atoms): 817 s on 16 vCPUs (AMD EPYC).", "rev-vdW-DF2 single point, with a search for lower electronic states, 2 runs (100 to 102 atoms): 44 to 50 s each on 16 vCPUs (AMD EPYC, Intel Xeon).", "RPBE single point, with a search for lower electronic states, 2 runs (100 to 102 atoms): 17 to 35 s each on 16 vCPUs (AMD EPYC).", "HSE06-D3(BJ) single point, with a search for lower electronic states, 2 runs (100 to 102 atoms): 15 to 20 s each on one H100.", "ωB97M-V single point, with a search for lower electronic states (102 atoms): 34 s on one H100.", "rev-vdW-DF2 single point of a molecule in the DFT code, with a search for lower electronic states (2 atoms): 11 s on 8 vCPUs (AMD EPYC).", "RPBE single point of a molecule in the DFT code, with a search for lower electronic states (2 atoms): 6 s on 8 vCPUs (AMD EPYC).", "HSE06-D3(BJ) single point of a molecule in the DFT code, with a search for lower electronic states (2 atoms): 11 s on 8 vCPUs (AMD EPYC).", "ωB97M-V single point of a molecule in the DFT code, with a search for lower electronic states (2 atoms): 27 s on 8 vCPUs (AMD EPYC).", "ωB97M-V single point, with a search for lower electronic states (100 atoms): 25 s on one H200.", "rev-vdW-DF2 single points on 3 structures in the DFT code, with a search for lower electronic states (102 atoms): 148 s on 16 vCPUs (Intel Xeon).", "RPBE single points on 3 structures in the DFT code, with a search for lower electronic states (102 atoms): 113 s on 16 vCPUs (AMD EPYC).", "HSE06-D3(BJ) single points on 3 structures in the DFT code, with a search for lower electronic states (102 atoms): 47 s on one H200.", "ωB97M-V single points on 3 structures in the DFT code, with a search for lower electronic states (102 atoms): 76 s on one H100.", "r²SCAN+rVV10 force constants by finite differences in the DFT code, 4 runs (100 to 102 atoms): 336 to 456 s each on 16 vCPUs (AMD EPYC, Intel Xeon).", "r²SCAN+rVV10 force constants by finite differences in the DFT code (2 atoms): 23 s on 8 vCPUs (AMD EPYC).", "single points of a molecule or a capped cluster in HSE06-D3(BJ), ωB97M-V, r²SCAN+rVV10, in a triple-zeta basis, in the DFT code, 6 runs (2 to 13 atoms): 3 to 13 s each on 8 vCPUs (AMD EPYC, AMD EPYC 9755).", "CCSD(T) of a molecule or a capped cluster in a triple-zeta basis, with MP2 in a quadruple-zeta one, in the DFT code, 5 runs (11 to 13 atoms): 22 to 38 s each on 16 vCPUs (AMD EPYC, AMD EPYC 9755).", "CCSD(T) of a molecule or a capped cluster in a triple-zeta basis, with MP2 in a quadruple-zeta one, in the DFT code (2 atoms): 3 s on 8 vCPUs (AMD EPYC)."]}